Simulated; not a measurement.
{"formula": "SrMnRhGe2", "space_group": "I-4m2", "property": "plasma frequency and Fermi velocity", "method": {"name": "r²SCAN", "program": "The DFT code and BoltzTraP2 26.3.1", "known_error": "In our tests on 28 metals, its plasma frequencies missed the measured ones by 13% in the median and were mostly too high, most of all in the magnets Fe and FeSn, at 1.7 and 2.6 times the measured."}, "notes": ["BoltzTraP2 interpolated the bands from 434 irreducible k-points. The sums over the Fermi surface are at 300 K, without spin–orbit coupling, averaged over magnetic domains. The plasma frequency is Drude's, unscreened. All electrons are taken to have one mean free path λ, which isn't calculated. Correlations that make electrons heavier are left out.", "These are the figures of the magnetic order that is given, and can change much with that order.", "The remaining notes are on the crystal's structure and ground state.", "r²SCAN can give a metal moments that are too large, or that the real one lacks, and can choose the wrong order."], "caution": "The crystal's structure or ground state is in some doubt; see the notes after the results.", "values": {"plasma_frequency_eV": 2.23, "rms_fermi_velocity_1e5_m_per_s": 2.98, "resistivity_times_mean_free_path_1e-16_ohm_m2": 31.6, "lowest_plasma_frequency_eV": 1.84, "highest_plasma_frequency_eV": 2.41, "resistivity_times_mean_free_path_along_best_axis_1e-16_ohm_m2": 26.4, "resistivity_times_mean_free_path_along_worst_axis_1e-16_ohm_m2": 52.1}, "structure": {"cell": {"a": 4.173, "c": 11.057}, "sites": [["Sr", "2a", 0, 0, 0], ["Mn", "2c", 0, 0.5, 0.25], ["Rh", "2d", 0, 0.5, 0.75], ["Ge", "4e", 0, 0, 0.374]], "relaxed_in": "r²SCAN", "starting_structure": "a calculated one from the Alexandria database"}, "ground_state": {"method": "r²SCAN", "program": "dft", "energy_above_hull_meV_per_atom": 53, "magnetic_order": "antiferromagnetic"}, "notes_on_the_results": {"notes": ["The plasma frequency is 2.41 eV in the ab plane and 1.84 along c, with a root mean square of 2.23. On their own k-mesh, these sums have 0.41 states per eV and atom at the Fermi level.", "The resistivity times λ is 26.4 × 10⁻¹⁶ Ω m² in the ab plane and 52.1 along c, with a harmonic mean of 31.6.", "The remaining notes are on the crystal's structure and ground state.", "In its magnetic order, a distortion shifts atoms by up to 0.03 Å, which is averaged out in the structure that is given."]}, "run_times": {"this_property": ["r²SCAN single point with band energies, 6 runs (20 atoms, 432 k-points, spin-polarised): from 98 s (bands at 64 k-points) to 5.3 min (bands at 320 k-points) on 16 vCPUs (AMD EPYC), summing to 22 min.", "BoltzTraP2, band interpolation and Boltzmann transport, 3 runs (20 atoms): from 3 s (18 bands, 64 irreducible k-points) to 4 s (20 bands, 434 irreducible k-points) on 4 vCPUs (AMD EPYC), summing to 11 s.", "Together these used 5.9 vCPU-hours."]}}